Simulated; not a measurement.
{"formula": "CsPdPu2S4", "space_group": "Cmcm", "property": "band gap", "method": {"name": "HSE06, without phonons or spin–orbit coupling", "program": "dft"}, "notes": ["HSE06 exaggerates a metal's splitting of the spins, and can make a half-metal of one that really has no such gap, or no moments.", "The calculation keeps the crystal's symmetry, so it could miss a gap that needs orbitals or charges to order, or atoms to pair.", "Spin–orbit coupling, which is left out, can open a gap in a partly filled 4d or 5d shell.", "The remaining notes are on the crystal's structure and ground state.", "A partly filled 5f shell has several states in r²SCAN, and a calculation can end in one that is up to 0.1 eV per atom above the lowest, with another gap and another ranking of the magnetic orders. In our tests, r²SCAN's volumes for metals with moments on plutonium ran from 6% too small to 10% too large.", "The ground state's moments on plutonium are the spins alone, without the orbital moments that spin–orbit coupling brings. The real moments on plutonium, and their order, may be quite different, and in many such metals they vanish.", "DFT can miss strong correlation in the 5f bands of plutonium, so the real states at the Fermi level may be quite different.", "r²SCAN can give a metal moments that are too large, or that the real one lacks, and can choose the wrong order."], "caution": "Some of these results are doubtful; see the notes after them.", "structure": {"cell": {"a": 4.066, "b": 14.314, "c": 14.061}, "sites": [["Cs", "4c", 0, 0.1076, 0.25], ["Pd", "4c", 0, 0.8353, 0.25], ["Pu", "8f", 0, 0.3665, 0.0627], ["S", "4a", 0, 0, 0], ["S", "4c", 0, 0.422, 0.25], ["S", "8f", 0, 0.2577, 0.6016]], "relaxed_in": "r²SCAN", "starting_structure": "a calculated one from the Alexandria database"}, "values": {"band_gap_eV": 0.0, "gap_of_one_spin_eV": 2.25}, "ground_state": {"method": "r²SCAN", "program": "dft", "energy_above_hull_meV_per_atom": 29, "band_gap_eV": 0.0, "band_gap_with_spin_orbit_eV": 0.0, "magnetic_order": "ferrimagnetic", "kind_of_order_is_decided_in_this_method": false}, "notes_on_the_results": {"notes": ["It is a half-metal in HSE06: the minority spin has a gap of 2.25 eV, with the Fermi level about 0.2 eV above the gap's lower edge.", "In r²SCAN it isn't a half-metal.", "The remaining notes are on the crystal's structure and ground state.", "The magnetic order is undecided, since the lowest states are too close to rank with confidence.", "Spin–orbit coupling takes the ground state's density of states at the Fermi level from 0.55 to 0.78 per eV per atom. So large a change may come from a sharp peak, and is then unreliable."], "on_the_method": {"known_error": "In our tests HSE06 and r²SCAN disagreed on which magnets are half-metals, as on Co₂MnSi and Co₂FeSi, and we have no test of one spin's gap against measurement."}}, "run_times": {"this_property": ["HSE06 single point with band energies, 4 runs (16 atoms, 40 k-points, bands at 8 k-points, spin-polarised): 11 to 16 min each on 32 vCPUs (Intel Xeon), summing to 57 min.", "PBEsol+U single point, 3 runs (16 atoms, 12 k-points, spin-polarised): 45 to 79 s each on 4 vCPUs (Intel Xeon), summing to 3.2 min.", "PBEsol+U search for the lowest filling of the orbitals (16 atoms, 12 k-points, spin-polarised, light settings): 3.9 min on 4 vCPUs (Intel Xeon).", "Together these used 31 vCPU-hours."]}}